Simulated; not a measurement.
{"formula": "YTaO4", "space_group": "P2/c", "property": "point defect", "of": {"defect": "Ta on Y's site"}, "method": {"name": "DD-RSH-CAM supercell at one k-point, with the atoms held where r²SCAN left them after a search in PBEsol, and corrected for its size", "program": "VASP 6.6.1, with our DFT code for the band gap and the permittivities, and pydefect 0.10.1 for the correction", "known_error": "This sort of defect wasn't checked systematically, but donors' levels deeper than 0.1 eV were 0.4 eV from measured ones on average, and anion vacancies' 0.2 eV."}, "notes": ["Charges from +2 to −4 were calculated, in a supercell of 72 atoms whose images lie 9.5 Å apart. There, at one mean-value k-point, away from Γ, VASP relaxed 30 defect structures with PBEsol, and then, with r²SCAN, the best at each charge that the defect held. A relaxation stops, often at its first step in the second functional, once it is predicted to gain under 4 meV more in the first or 8 meV in the second, and that gain is counted. One that runs out of steps may have up to 50 meV left. The size correction (after Kumagai and Oba) uses a static permittivity of 13 to 21 by axis.", "Each charge's spin was chosen in PBEsol, at a k-point that splits degenerate levels, so a higher one may be the true one. Places off the site weren't searched at a charge of +2, and so small an ion may lie lower at one. Only the nearest neighbours are listed, so longer bonds may be left out.", "The remaining notes are on the crystal's structure and ground state.", "In a wide-gap oxide of Ti, V, Nb, Ta, Mo or W, the gap in r²SCAN is typically 0 to 15% below the measured edge of absorption, by our tests."], "caution": "Some of these results are doubtful; see the notes after them.", "values": {"host_band_gap_eV": 6.93, "stable_charges": [2, 1, 0, -1, -2, -3, -4], "transition_levels": [{"charges": "+2/+1", "above_valence_band_eV": 4.5, "below_conduction_band_eV": 2.43}, {"charges": "+1/0", "above_valence_band_eV": 5.45, "below_conduction_band_eV": 1.48}, {"charges": "0/-1", "above_valence_band_eV": 5.88, "below_conduction_band_eV": 1.05}, {"charges": "-1/-2", "above_valence_band_eV": 6.13, "below_conduction_band_eV": 0.81}, {"charges": "-2/-3", "above_valence_band_eV": 6.3, "below_conduction_band_eV": 0.63}, {"charges": "-3/-4", "above_valence_band_eV": 6.84, "below_conduction_band_eV": 0.09}]}, "structure": {"cell": {"a": 5.115, "b": 5.459, "c": 5.305, "beta": 96.46}, "sites": [["Y", "2e", 0, 0.234, 0.25], ["Ta", "2f", 0.5, 0.6947, 0.25], ["O", "4g", 0.2512, 0.0841, 0.5994], ["O", "4g", 0.2683, 0.4367, 0.9925]], "relaxed_in": "r²SCAN", "starting_structure": "a measured one from the Crystallography Open Database"}, "ground_state": {"method": "r²SCAN", "program": "our DFT code", "energy_above_hull_meV_per_atom": 0, "magnetic_order": "none"}, "notes_on_the_results": {"notes": ["VASP then ran DD-RSH-CAM on seven of the defect's structures and on the perfect cell, with the atoms held. Those are the states that were stable in r²SCAN or might become so, and the hybrid hasn't tested any other charge. The valence-band top is the perfect cell's highest level, moved by r²SCAN's step from its k-point to the true top, and the gap of 6.9 eV is DD-RSH-CAM's by our DFT code. These values leave out spin–orbit coupling, which narrows the ground state's gap by 0.03 eV. DD-RSH-CAM's share of exact exchange falls from 100% at short range to 23% at long range, which is the inverse of the crystal's electronic permittivity, and is half way between at 0.3 Å. Where a band edge is made of d levels whose shell isn't full, DD-RSH-CAM's gap can be far too wide: by 1 to 3 eV in the monoxides from MnO to NiO (Liu et al., 2020, J. Phys.: Condens. Matter 32, 015502). In our tests it is 0.7 eV too wide in TiO₂, whose shell is empty, and in LiCoO₂, whose cobalt has no moment, it is 6.5 eV where HSE06 gives 4.2.", "As the Fermi level rises through the gap, the defect's charge goes from +2 to +1, then 0, then −1, then −2, then −3, then −4. (+2/+1) lies 4.50 eV above the valence-band top and 2.43 eV below the conduction-band bottom. (+1/0) lies 5.45 eV above the valence-band top and 1.48 eV below the conduction-band bottom. (0/−1) lies 5.88 eV above the valence-band top and 1.05 eV below the conduction-band bottom. (−1/−2) lies 6.13 eV above the valence-band top and 0.81 eV below the conduction-band bottom. (−2/−3) lies 6.30 eV above the valence-band top and 0.63 eV below the conduction-band bottom. (−3/−4) lies 6.84 eV above the valence-band top and 0.09 eV below the conduction-band bottom.", "Counting from the valence-band top, the study from r²SCAN's energies, in HSE06's gap of 5.7 eV, has (+2/+1) at 4.01 eV; (+1/0) at 4.80 eV; (0/−1) at 4.94 eV; (−1/−2) at 5.09 eV; (−2/−3) at 5.53 eV. That puts (+2/+1) 1.67 eV, (+1/0) 0.88 eV, (0/−1) 0.74 eV, (−1/−2) 0.59 eV and (−2/−3) 0.14 eV below HSE06's conduction-band bottom.", "At a charge of +2, it has 8 O at 2.03 to 2.44 Å, where Y had 8 O at 2.29 to 2.52 Å. At a charge of +1, with one unpaired electron and 91% of the atoms' spin on one Ta, it has 8 O at 2.10 to 2.45 Å, where Y had 8 O at 2.29 to 2.52 Å. At a charge of 0, with two unpaired electrons and 80% of the atoms' spin on one Ta, it has 7 O at 2.11 to 2.42 Å, where Y had 8 O at 2.29 to 2.52 Å (of which 1 O is now 3.12 Å away). At a charge of −1, with one unpaired electron and 81% of the atoms' spin on one Ta, it has 6 O at 1.99 to 2.24 Å, where Y had 8 O at 2.29 to 2.52 Å (of which 2 O are now 3.12 to 3.63 Å away), and lies 0.3 Å off the site, and one O atom has moved 1.1 Å away from the defect's site. At a charge of −2, it has 6 O at 1.96 to 2.37 Å, where Y had 8 O at 2.29 to 2.52 Å (of which 2 O are now 3.09 to 3.62 Å away), and lies 0.3 Å off the site, and one O atom has moved 1.3 Å away from the defect's site.", "At a charge of −3, DD-RSH-CAM leaves a force of 1.5 eV/Å, net of any in the perfect cell, on an atom, so that state might gain up to some tenths of an eV by relaxing.", "Where Ta has a partly filled d or f shell, its levels are less sure, since its structures and spins are r²SCAN's, and a hybrid too can misplace such a shell. That near the conduction-band bottom, and at so high a charge, (−3/−4) may not lie in the gap at all, given the error of the correction for the cell's size.", "The charge −2 is stable by only 0.08 eV, which is within this method's error, so it may not be stable at all. In the study in r²SCAN, the last electron at a charge of −2, −3 and −4 is bound hardly more deeply, if at all, than one that traps itself in the perfect crystal, which gains 0.49 eV with its self-interaction avoided. So it may belong or pass to the host, and those charges may not be stable."]}, "run_times": {"this_property": ["Our DFT code, r²SCAN DFPT permittivity and Born charges with their ground state (12 atoms, 72 k-points, further k-points of its own for the field's response): 8 s on 16 vCPUs (AMD EPYC).", "Our DFT code, RPA@r²SCAN dielectric matrix at one q-point with its ground state (12 atoms, 4 k-points, 1,321 empty bands, 150 eV screening cutoff): 19 s on 16 vCPUs (AMD EPYC).", "Our DFT code, DD-RSH-CAM single point (12 atoms, 40 k-points): 31 s on 16 vCPUs (AMD EPYC).", "Our DFT code, DD-RSH-CAM's screened stand-in single point with band energies (12 atoms, 40 k-points, bands at 4 k-points): 58 s on 16 vCPUs (AMD EPYC).", "Our DFT code, r²SCAN single point (12 atoms, 72 k-points): 7 s on 4 vCPUs (AMD EPYC).", "Our DFT code, HSE06 single point with band energies (12 atoms, 40 k-points, bands at 4 k-points): 84 s on 16 vCPUs (Intel Xeon).", "Our DFT code, r²SCAN single point with band energies (12 atoms, 126 k-points, bands at 4 k-points): 8 s on 4 vCPUs (AMD EPYC).", "Our DFT code, r²SCAN DFPT Γ-point phonons, permittivity and Born charges with their ground state (12 atoms, 72 k-points, further k-points of its own for the field's response): 16 s on 16 vCPUs (AMD EPYC).", "pydefect, finite-size charge corrections, 35 runs: 2 to 4 s each on 4 vCPUs, summing to 91 s.", "Its runs, timed or not, include those on the perfect crystal, and the semilocal search for the defect's structures."]}}